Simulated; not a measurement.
{"formula": "AgIn0.233Sc0.767O2", "space_group": "R-3m", "property": "random alloy", "of": {"alloy": "AgIn1-xScxO2", "x": 0.767}, "method": {"name": "r²SCAN on a special quasirandom cell of 120 atoms, at 0 K and without the entropy of mixing; the gap is HSE06's without spin–orbit coupling, self-consistent on one k-point, plus what a dense mesh adds in the end members, and with degenerate band edges averaged", "program": "The DFT code, and icet 4.0 for the arrangement", "known_error": "In our tests on 80 compounds of Cu or Ag, HSE06 missed the measured gap by 0.35 eV on average, and was usually too narrow; in 15 alloys, mostly of tetrahedral semiconductors, its bowing was 0.2 eV off on average."}, "notes": ["The distances are means over each shared site's 6 nearest atoms.", "Coordinates of k are in the reciprocal axes of the conventional cell."], "values": {"band_gap_eV": 3.11, "band_gap_with_spin_orbit_eV": 3.1, "gap_type": "indirect", "valence_top_at": "near k = (0.25, 0.35, 1.16)", "conduction_bottom_at": "Γ", "least_direct_gap_at_the_points_calculated_eV": 4.37, "bowing_at_this_x_eV": 0.41, "end_members_gaps_in_this_structure_eV": {"AgInO2": 1.62, "AgScO2": 3.51}, "mixing_energy_meV_per_atom": 10.9, "interaction_parameter_eV_per_shared_site": 0.244, "formation_energy_eV_per_atom": -2.194, "density_g_per_cm3": 5.95, "volume_Å3_per_atom": 14.02, "volume_above_vegards_law_percent": 0.1, "mean_nearest_neighbour_distances_Å": {"In–O": 2.17, "Sc–O": 2.12}}, "structure": {"cell": {"a": 3.223, "c": 18.701}, "sites": [["Ag", "3a", 0, 0, 0], [{"In": 0.233, "Sc": 0.767}, "3b", 0, 0, 0.5], ["O", "6c", 0, 0, 0.1111]], "relaxed_in": "r²SCAN", "starting_structure": "one between the relaxed AgInO2 and AgScO2, both begun in the structure of AgInO2, which is a measured one from the Crystallography Open Database"}, "ground_state": {"method": "r²SCAN", "program": "dft", "energy_above_hull_meV_per_atom": 11}, "notes_on_the_results": {"notes": ["The bowing is of the gap from near k = (0.25, 0.35, 1.16) to Γ, which is 1.63 eV in AgInO2 and 3.66 in AgScO2.", "The structure is the supercell's average, in AgInO2's symmetry, and the atoms lie up to 0.08 Å from its sites. A learned potential took the relaxation's first steps, and DFT finished it.", "The formation energy is relative to fcc Ag, hcp Sc (ferromagnetic in r²SCAN, unlike the real metal; the moments lower that metal by about 40 meV per Sc atom), tetragonal In and O₂ molecules."]}, "run_times": {"this_property": ["r²SCAN single point, 6 runs: from 3 s (4 atoms, 196 k-points, spin-polarised) to 10 s (8 atoms, 128 k-points, spin-polarised, light settings) on 4 vCPUs (AMD EPYC), summing to 33 s.", "r²SCAN relaxation (4 atoms, 432 k-points, 5 steps): 5 s on 4 vCPUs (AMD EPYC).", "r²SCAN single point with band energies, 2 runs (4 atoms, 400 k-points): 5 s (bands at 33 k-points) and 9 s (bands at 214 k-points) on 4 vCPUs (AMD EPYC).", "The learned potential PET-MAD, first guess at the structure, which DFT may not use (4 atoms): 11 s on 4 vCPUs (AMD EPYC).", "r²SCAN single point, 4 runs (4 atoms): from 6 s (722 k-points) to 9 s (240 k-points) on 4 vCPUs (Intel Xeon), summing to 30 s.", "r²SCAN relaxation, 3 runs (4 atoms): from 9 s (196 k-points, 5 steps) to 10 s (100 k-points, 6 steps) on 4 vCPUs (Intel Xeon), summing to 28 s.", "r²SCAN relaxation (120 atoms, 2×2×2 k-mesh, 4 steps): 1.8 min on 16 vCPUs (Intel Xeon).", "r²SCAN single point with band energies, 4 runs (4 atoms): from 6 s (196 k-points, bands at 33 k-points) to 9 s (196 k-points, bands at 151 k-points) on 4 vCPUs (Intel Xeon), summing to 27 s.", "r²SCAN single point with band energies (120 atoms, 1 k-point, bands at 19 k-points): 3.4 min on 16 vCPUs (Intel Xeon).", "The learned potential PET-MAD, relaxations of the shaken end members, with the choice of their supercell (120 atoms): 70 s on 4 vCPUs (AMD EPYC).", "HSE06 single point with band energies, 4 runs (4 atoms, bands at 6 k-points): from 8 s (196 k-points) to 14 s (30 k-points) on 16 vCPUs, summing to 45 s.", "icet and the learned potential PET-MAD, search for a special quasirandom structure, and its relaxation to start DFT from (120 atoms): 66 s on 4 vCPUs (AMD EPYC).", "r²SCAN+SOC single point with band energies, 2 runs (4 atoms, 30 k-points, bands at 6 k-points): 9 to 12 s each on 4 vCPUs (Intel Xeon).", "HSE06 single point with unfolded bands (120 atoms, 1 k-point, bands at 5 k-points): 68 min on 32 vCPUs (Intel Xeon).", "Together these used 38 vCPU-hours.", "Its runs, timed or not, include those on its pure end members."]}}